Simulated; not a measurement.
{"subject": "A step of wet etching: the Si–H bond of Si–H at a corner of a ten-atom cage cut from silicon and capped with H, as on a (111) face, attacked in water by H₂O₂ with HF, as an oxidant, with 3 further water molecules", "context": "The cluster is a free molecule that stands for one site of silicon, with no lattice to hold it. The etchant is met in mixtures of HF and H₂O₂. Clusters and etchants are crossed systematically, so this needn't be a workable etch, and one step's rate isn't a film's etch rate.", "cluster_smiles": "[SiH2]1[SiH]2[SiH2][SiH]3[SiH2][SiH]1[SiH2][Si:1]([H:2])([SiH2]2)[SiH2]3", "etchant_smiles": "[OH:3][OH:4].F", "numbered_atoms": "1 is the centre, 2 leaves it, and 3 or an atom like it attacks, and parts from 4. Protons on N, O, S and halogens are free to move, so the names are of the starting forms.", "total_charge": 0, "method": {"search": "A learned potential (OrbMol-v2), with a correction for the solvent that we fitted to DFT, searched at random for the complexes, intermediates and saddles, with protons passing directly or by way of the other molecules. It kept only paths on which the named etchant breaks the named bond, though a water may bind the centre too, and which leave the cluster's other bonds whole. So an attack by another of the molecules, on another bond or on a capping group may be faster. Most of that search ran on a quicker network that we taught to copy the potential, which then refined the lowest. All structures are closed shells, so no path by way of radicals, or of the solid's own electrons and holes, was searched.", "structures_and_vibrations": "B3LYP-D4 in PySCF, in a C-PCM continuum of water with SMD's radii (but at least 2 Å for metals), then converged the lowest candidates, followed each saddle downhill to both its ends by relaxations in short steps, and gave the vibrations, by differences of its forces. Its basis is def2-SVP on H to F, and def2-TZVP on heavier atoms without the main groups' f functions, with diffuse functions on N, chalcogens and halogens. Every structure, vibration and energy here is from DFT or beyond. ", "energies": "Final energies are single points by PySCF, in the def2-TZVPD basis with density fitting, in SMD's continuum of water at 25 °C, with SMD18's radii for Br and I and at least 2 Å for each metal. Elements past Kr have def2's scalar-relativistic core potentials, and there is no other relativity, no spin–orbit coupling and no counterpoise correction. The second continuum is C-PCM, with 1.2 times the van der Waals radii (1.32 Å for H, and at least 2.4 Å for metals) and no surface tensions. The values in a vacuum are on the same structures. There most ions with two or more negative charges don't bind their last electrons, which only the basis holds in. CCSD(T) is a composite estimate of its basis limit in a vacuum, with ωB97M-V's solvation energy added: Hartree–Fock in quadruple zeta, MP2's correlation extrapolated from triple and quadruple zeta (both by PySCF), and Psi4's DLPNO-CCSD(T) less its local MP2 in triple zeta, with its normal cut-offs, but for a tight one on pairs and looser ones on triples. The bases are jun-cc-pV(n+d)Z for H, B to F and Al to Cl, cc-pwCVnZ for the d block, and aug-cc-pwCVnZ less its highest diffuse shell for the heavier p block, with core potentials from Cu on. The d block's outer cores and the heavier p block's d shells are correlated, and other cores are frozen. On 14 small reactions of ours, the local approximation was 0.014 eV (0.6% of their mean size) from canonical CCSD(T) on average, and at most 0.04 eV (3%), and bound every complex a little too weakly.", "charges_and_bond_orders": "Charges, Wiberg's bond orders (both in intrinsic atomic orbitals) and frontier levels are ωB97M-V's in SMD. Atoms are numbered by their lines in that point's own structure, and angles are in degrees.", "free_energies": "A free energy adds to each method's energy the zero-point and thermal terms of a rigid rotor and harmonic oscillator, with Grimme's free-rotor entropy for soft modes, at 1 mol/L. Each state is the lowest arrangement that was found for it, with no symmetry number or entropy of conformers, so values are for one bond. Changes of conformer and of hydrogen bonds, the moves of protons away from an intermediate's centre or within the reactants' and products' complexes, and a metal's uptake of water are all taken to be fast.", "barriers_and_rates": "The barrier is the largest rise in free energy along the path, from the separate reactants, their complex, or any intermediate that is reached before that rise's top. B3LYP-D4, with estimated thermal terms, judges which minima off the path are so reached. But where such a minimum seemed deep enough to raise the barrier, and its way in lay within about 30 kJ/mol of that top, ωB97M-V at 25 °C settles it for all methods. Every method's barrier is along the path that is lowest by ωB97M-V, which needn't be its own lowest. Rates are Eyring's, with no tunnelling or recrossing. The continuum is that of pure water at 25 °C at every temperature, which is a rough stand-in for a hot or concentrated bath, and its own entropy is counted in the energy. Bringing molecules together costs a gas's entropy here, so a barrier from the separate reactants probably grows too fast with temperature, by roughly 15 kJ/mol in 100 K, and these rates give no reliable activation energy."}, "known_errors": "These calculations missed their check against measurements, in every method. On 31 measured rates of molecules in water, ωB97M-V's barriers are 13 kJ/mol (17%) off on average, which is over a hundredfold in rate. It orders 49 of 53 clearly different pairs of molecules' rates rightly, but its differences are about as far off as the measured ones are large. Against 19 etch rates of Si, Ge and their compounds, each taken as one site's barrier, it's 27 kJ/mol (30%) off, and orders only 16 of 21 clear pairs rightly, so it doesn't predict selectivities. Its 22 activation energies are 30 kJ/mol (51%) too low on average. No molecule tested an oxidation, fluoride's attack on Si, or any bond of Si or Ge but Si–O, and nothing tested HfO₂, ZrO₂, a low-k film or any III–V compound but AlN. For Si–Si and Si–H bonds, ωB97M-V's barriers are 4 kJ/mol (5%) off on average against five etch rates of silicon, in baths with no oxidant. In our oxidations by peroxides, ωB97M-V is on average 14 kJ/mol (about 12% of the barrier) above CCSD(T) at 100 highest saddles whose O–O is over 1.7 Å, by up to 49, but on average level with it at 292 shorter ones. So a barrier with a long O–O is probably too high, and its choice between two mechanisms with unlike O–O lengths is unreliable. The products' complex is the lowest oxidised form that was found, which may lie further steps beyond the last saddle. In our own tests, three new searches in place of the one, with an earlier and less thorough way of following them up, moved 102 barriers by 4 kJ/mol (6%) on average, 13 of them by over 10, and by at most 26. Converging and vibrating the structures again in a triple-zeta basis on every atom moved 21 smaller cases' barriers by 1.2 kJ/mol (1.4%) on average, and by at most 4. The forces leave out the grid's response. Adding it, on a finer grid, moved 34 structures' free energies by 0.3 kJ/mol on average (0.4% of a typical barrier), and by at most 3.", "separate_reactants": {"about": "The zero of every level is the cluster alone at 1 mol/L, and the etchant together with its waters at 1 mol/L, each in the continuum. That leaves out the coming together of HF and H₂O₂ from a dilute bath, whose free energy is +10 kJ/mol by ωB97M-V at 1 mol/L, from three waters round each.", "cluster": {"centre": "Si8", "centre's_charge": 0.03, "centre's_neighbours": [{"atoms": "Si8–H22", "group": "H, which leaves", "length_ang": 1.492, "bond_order": 0.96, "charge": -0.08}, {"atoms": "Si8–Si7", "group": "SiH₂(Si)", "length_ang": 2.347, "bond_order": 0.99, "charge": 0.24, "angle_from_the_leaving_atom": 110}, {"atoms": "Si8–Si9", "group": "SiH₂(Si)", "length_ang": 2.347, "bond_order": 0.99, "charge": 0.24, "angle_from_the_leaving_atom": 110}, {"atoms": "Si8–Si10", "group": "SiH₂(Si)", "length_ang": 2.347, "bond_order": 0.99, "charge": 0.24, "angle_from_the_leaving_atom": 110}], "highest_filled_eV": -9.508, "lowest_empty_eV": 0.382}, "etchant_with_its_waters": {"molecules": "H₂O₂ + HF + 3 H₂O", "highest_filled_eV": -10.851}}, "mechanism": "oxidation in one step", "lowest_path_found": [{"point": "the reactants' complex", "molecules": "Si₁₀H₁₆ + H₂O₂ + HF + 3 H₂O", "free_energy_at_25_C_kJ_per_mol": {"ωB97M-V": 25.8, "PBE0-D3(BJ)": 27.9, "r²SCAN-D4": 28.0, "LC-ωPBE-D3(BJ)": 24.2, "ωB97M-V in C-PCM": 29.8}, "energy_without_thermal_terms_by_ωB97M-V_kJ_per_mol": -24.9, "centre": "Si8", "centre's_charge": 0.03, "centre's_neighbours": [{"atoms": "Si8–H9", "group": "H, which leaves", "length_ang": 1.493, "bond_order": 0.96, "charge": -0.08}, {"atoms": "Si8–Si7", "group": "SiH₂(Si)", "length_ang": 2.349, "bond_order": 0.99, "charge": 0.24, "angle_from_the_leaving_atom": 110}, {"atoms": "Si8–Si10", "group": "SiH₂(Si)", "length_ang": 2.348, "bond_order": 0.99, "charge": 0.24, "angle_from_the_leaving_atom": 110}, {"atoms": "Si8–Si11", "group": "SiH₂(Si)", "length_ang": 2.349, "bond_order": 0.99, "charge": 0.24, "angle_from_the_leaving_atom": 110}]}, {"point": "saddle 1", "what": "Between the two ends of its descents, Si8–O12 forms, H9–O12 forms, Si8–H9 breaks, O12–O13 breaks, H33 moves from O16 to O13, H35 moves from O15 to F14, H37 moves from O12 to O15 and H38 moves from F14 to O16.", "unstable_mode_per_cm": "537i", "that_mode_mostly_changes": ["H9–O12", "O12–O13"], "free_energy_at_25_C_kJ_per_mol": {"ωB97M-V": 144.7, "PBE0-D3(BJ)": 131.4, "r²SCAN-D4": 103.0, "LC-ωPBE-D3(BJ)": 166.7, "ωB97M-V in C-PCM": 150.2}, "energy_without_thermal_terms_by_ωB97M-V_kJ_per_mol": 96.3, "centre": "Si8", "centre's_charge": 0.35, "centre's_neighbours": [{"atoms": "Si8–H9", "group": "H, which leaves", "length_ang": 1.548, "bond_order": 0.71, "charge": -0.1}, {"atoms": "Si8–Si7", "group": "SiH₂(Si)", "length_ang": 2.35, "bond_order": 0.95, "charge": 0.19, "angle_from_the_leaving_atom": 121}, {"atoms": "Si8–Si10", "group": "SiH₂(Si)", "length_ang": 2.431, "bond_order": 0.83, "charge": 0.12, "angle_from_the_leaving_atom": 87}, {"atoms": "Si8–Si11", "group": "SiH₂(Si)", "length_ang": 2.351, "bond_order": 0.95, "charge": 0.2, "angle_from_the_leaving_atom": 121}, {"atoms": "Si8–O12", "group": "O(O)", "length_ang": 1.88, "bond_order": 0.38, "charge": -0.52, "hydrogen_bonds_accepted": 1, "angle_from_the_leaving_atom": 63}], "other_changing_bonds": [{"atoms": "H9–O12", "length_ang": 1.815, "bond_order": 0.15}, {"atoms": "O12–O13", "length_ang": 1.641, "bond_order": 0.76}, {"atoms": "O13–H33", "length_ang": 1.029, "bond_order": 0.64}, {"atoms": "F14–H35", "length_ang": 1.017, "bond_order": 0.55}, {"atoms": "O15–H35", "length_ang": 1.408, "bond_order": 0.26}, {"atoms": "O16–H33", "length_ang": 1.536, "bond_order": 0.19}]}, {"point": "the products' complex", "molecules": "Si₁₀H₁₆O + HF + 4 H₂O", "free_energy_at_25_C_kJ_per_mol": {"ωB97M-V": -383.9, "PBE0-D3(BJ)": -384.1, "r²SCAN-D4": -384.9, "LC-ωPBE-D3(BJ)": -386.6, "ωB97M-V in C-PCM": -381.3}, "energy_without_thermal_terms_by_ωB97M-V_kJ_per_mol": -440.3, "centre": "Si8", "centre's_charge": 0.54, "centre's_neighbours": [{"atoms": "Si8–H9", "group": "H(O), which leaves", "length_ang": 2.305, "bond_order": 0, "charge": 0.39}, {"atoms": "Si8–Si7", "group": "SiH₂(Si)", "length_ang": 2.353, "bond_order": 0.96, "charge": 0.19}, {"atoms": "Si8–Si10", "group": "SiH₂(Si)", "length_ang": 2.354, "bond_order": 0.95, "charge": 0.19}, {"atoms": "Si8–Si11", "group": "SiH₂(Si)", "length_ang": 2.35, "bond_order": 0.96, "charge": 0.21}, {"atoms": "Si8–O12", "group": "OH", "length_ang": 1.678, "bond_order": 0.74, "charge": -0.88, "hydrogen_bonds_accepted": 1}], "imaginary_modes_counted_as_real_per_cm": ["28i"]}], "barrier": {"at_25_C_kJ_per_mol": {"ωB97M-V": 144.7, "PBE0-D3(BJ)": 131.4, "r²SCAN-D4": 103.0, "LC-ωPBE-D3(BJ)": 166.7, "ωB97M-V in C-PCM": 150.2}, "range_over_the_methods_kJ_per_mol": 63.7, "that_range_as_percent_of_ωB97M-V's_barrier": 44, "by_ωB97M-V_it_runs": "from the separate reactants to saddle 1", "its_parts_by_ωB97M-V_kJ_per_mol": {"energy_in_a_vacuum": 94.0, "the_continuum": 2.3, "zero_point_energy": -4.2, "thermal_enthalpy": 2.2, "minus_T_times_entropy": 50.5}, "the_same_rise_by_the_structures'_B3LYP-D4_kJ_per_mol": 138.3}, "rates": [{"celsius": 25, "barrier_by_ωB97M-V_kJ_per_mol": 144.7, "log10_of_the_rate_per_second_with_1_mol_per_L_of_etchant_with_its_parts_together": {"ωB97M-V": -12.6, "PBE0-D3(BJ)": -10.2, "r²SCAN-D4": -5.3, "LC-ωPBE-D3(BJ)": -16.4, "ωB97M-V in C-PCM": -13.5}}, {"celsius": 80, "barrier_by_ωB97M-V_kJ_per_mol": 154.8, "log10_of_the_rate_per_second_with_1_mol_per_L_of_etchant_with_its_parts_together": {"ωB97M-V": -10.0, "PBE0-D3(BJ)": -8.1, "r²SCAN-D4": -3.9, "LC-ωPBE-D3(BJ)": -13.3, "ωB97M-V in C-PCM": -10.8}}], "net_reaction": {"about": "That bond's reaction with the neutral reagent, between separate molecules in the continuum with no explicit water, each at 1 mol/L but for water, which is pure. The path's own products may differ from these, as by taking up water. Against eight measured equilibria, ωB97M-V's net reactions are 28 kJ/mol (109%) too favourable for the four in which HF replaces a borate's OH, and 6 (47%) off on average for the rest.", "smiles": "OO + [SiH2]1[SiH]2[SiH2][SiH]3[SiH2][SiH]1[SiH2][SiH]([SiH2]2)[SiH2]3 >> O + O[Si]12[SiH2][SiH]3[SiH2][SiH]([SiH2][SiH]([SiH2]3)[SiH2]1)[SiH2]2", "free_energy_at_25_C_kJ_per_mol": {"ωB97M-V": -394.9, "PBE0-D3(BJ)": -389.1, "r²SCAN-D4": -391.7, "LC-ωPBE-D3(BJ)": -395.0, "CCSD(T)": -404.4, "ωB97M-V in C-PCM": -392.3}, "energy_without_thermal_terms_by_ωB97M-V_kJ_per_mol": -412.1}, "other_saddles_or_held_points": {"about": "These are the structures' own B3LYP-D4 energies, with no thermal terms, above the reactants' complex. None is on the paths above.", "list": [{"between": ["the reactants' complex", "an adduct"], "is_a_saddle": true, "energy_kJ_per_mol": 90.6, "changing_bonds_ang": ["Si–O 2.18", "O–H 1.48", "F–H 1.12", "F–H 1.62", "O–H 1.39", "O–H 1.23", "O–H 1.04", "O–H 1.08"]}, {"between": ["the reactants' complex", "the products' complex"], "is_a_saddle": true, "energy_kJ_per_mol": 93.3, "changing_bonds_ang": ["Si–H 1.60", "Si–O 2.91", "H–O 1.37", "O–O 1.76", "O–H 1.19", "F–H 1.17"]}]}, "starts_in_the_search": 8111, "series": ["Si–H on cages cut from silicon, in which what changes is the site", "Si–H at a corner of a ten-atom cage cut from silicon and capped with H, as on a (111) face with each etchant"], "structures_ang": {"the separate cluster": ["Si 2.608 -0.470 -0.555", "Si 1.339 -1.629 1.045", "Si -0.480 -2.666 -0.016", "Si -1.821 -1.046 -1.058", "Si -0.543 0.114 -2.649", "Si 1.279 1.159 -1.601", "Si 0.479 2.664 0.014", "Si -0.793 1.516 1.619", "Si 0.545 -0.113 2.651", "Si -2.605 0.468 0.556", "H 3.126 -1.426 -1.574", "H 3.776 0.179 0.103", "H 2.189 -2.660 1.708", "H -1.287 -3.418 0.986", "H 0.016 -3.638 -1.030", "H -2.979 -1.706 -1.727", "H -0.052 -0.833 -3.688", "H -1.392 1.138 -3.322", "H 2.089 1.896 -2.615", "H -0.364 3.701 -0.643", "H 1.624 3.352 0.674", "H -1.299 2.478 2.642", "H -0.253 -0.840 3.678", "H 1.694 0.539 3.339", "H -3.433 -0.253 1.562", "H -3.466 1.494 -0.097"], "the reactants' complex": ["Si -0.848 -0.188 -2.448", "Si -2.593 0.808 -1.235", "Si -2.400 0.546 1.089", "Si -0.301 1.306 1.810", "Si 1.491 0.320 0.662", "Si 1.217 0.591 -1.650", "Si 1.293 2.900 -2.079", "Si -0.452 3.984 -0.940", "H -0.399 5.450 -1.218", "Si -2.508 3.116 -1.670", "Si -0.227 3.613 1.369", "O -1.741 -3.167 -0.015", "O -0.634 -2.292 0.256", "F 2.401 -3.634 2.860", "O 1.526 -3.250 -1.135", "O 3.430 -3.445 0.699", "O -0.179 -2.743 2.823", "H -0.938 -1.668 -2.454", "H -0.979 0.269 -3.862", "H -3.906 0.269 -1.696", "H -2.676 -0.852 1.514", "H -3.439 1.407 1.727", "H -0.153 1.075 3.277", "H 1.660 -1.104 1.039", "H 2.737 1.035 1.063", "H 2.335 -0.078 -2.378", "H 1.165 3.155 -3.542", "H 2.601 3.458 -1.634", "H -3.624 3.809 -0.968", "H -2.666 3.365 -3.131", "H 1.066 4.181 1.843", "H -1.324 4.309 2.098", "H -2.510 -2.576 0.082", "H 0.757 -3.033 2.895", "H 2.846 -3.537 1.931", "H 1.280 -4.108 -1.514", "H 0.717 -2.928 -0.668", "H 2.722 -3.372 -0.009", "H 3.944 -2.623 0.641", "H -0.462 -2.447 1.234", "H -0.230 -1.921 3.334"], "saddle 1": ["Si -2.251 3.581 1.560", "Si -0.176 4.154 0.634", "Si 1.446 3.803 2.290", "Si 1.525 1.511 2.778", "Si -0.559 0.813 3.600", "Si -2.242 1.285 2.034", "Si -1.849 0.063 0.066", "Si 0.333 0.332 -0.766", "H 0.632 0.152 -2.274", "Si 0.264 2.726 -1.183", "Si 2.057 0.306 0.832", "O 0.584 -1.427 -1.380", "O 0.485 -2.719 -0.372", "F 1.282 -4.353 -3.906", "O -0.424 -2.676 -3.524", "O 2.367 -4.131 -1.392", "O -1.679 -3.811 -1.272", "H -2.516 4.363 2.802", "H -3.350 3.882 0.599", "H -0.183 5.595 0.237", "H 1.129 4.584 3.520", "H 2.785 4.251 1.810", "H 2.570 1.254 3.814", "H -0.527 -0.652 3.878", "H -0.855 1.504 4.888", "H -3.565 0.884 2.601", "H -2.821 0.523 -0.969", "H -2.174 -1.366 0.342", "H -0.765 3.033 -2.228", "H 1.563 3.176 -1.779", "H 2.432 -1.081 1.231", "H 3.278 0.920 0.232", "H 1.246 -3.304 -0.742", "H -0.390 -3.158 -0.675", "H 0.562 -3.645 -3.792", "H -0.634 -2.112 -4.285", "H -0.063 -2.080 -2.808", "H 2.065 -4.322 -2.307", "H 2.472 -4.997 -0.967", "H -2.460 -3.348 -0.927", "H -1.593 -3.512 -2.200"], "the products' complex": ["Si 3.393 1.134 -1.577", "Si 2.825 -1.138 -1.425", "Si 3.853 -2.066 0.469", "Si 3.117 -0.947 2.397", "Si 3.673 1.327 2.236", "Si 2.650 2.262 0.342", "Si 0.317 2.043 0.508", "Si -0.268 -0.228 0.699", "H -2.493 0.372 0.634", "Si 0.494 -1.347 -1.227", "Si 0.786 -1.159 2.581", "O -1.926 -0.411 0.878", "O -3.213 -2.454 -0.426", "F -5.787 0.589 -0.511", "O -4.557 -0.765 -2.031", "O -2.660 1.117 -2.531", "O -3.384 1.695 0.104", "H 4.870 1.277 -1.707", "H 2.765 1.732 -2.788", "H 3.286 -1.856 -2.649", "H 3.519 -3.514 0.568", "H 5.333 -1.944 0.350", "H 3.766 -1.540 3.602", "H 5.151 1.480 2.134", "H 3.222 2.045 3.461", "H 3.002 3.708 0.242", "H -0.322 2.630 -0.702", "H -0.181 2.794 1.695", "H -0.160 -0.765 -2.435", "H 0.123 -2.789 -1.167", "H 0.420 -2.599 2.698", "H 0.313 -0.470 3.815", "H -3.777 -2.947 0.189", "H -3.370 2.501 0.643", "H -5.268 -0.038 -1.198", "H -2.751 -1.778 0.127", "H -3.833 -0.150 -2.329", "H -1.764 0.752 -2.588", "H -2.740 1.463 -1.615", "H -4.094 -1.451 -1.473", "H -4.328 1.436 0.009"]}, "run_times": ["search by a learned potential (OrbMol-v2) plus a model of solvation (41 atoms): 1,344 s on 32 vCPUs (AMD EPYC).", "convergence of saddles, with the descents to their ends, by B3LYP-D4 in C-PCM water, in PySCF, 4 runs (41 atoms): 1,987 to 5,433 s each on 32 vCPUs (AMD EPYC, Intel Xeon).", "relaxation of the lowest candidates by B3LYP-D4 in C-PCM water, in PySCF, 2 runs (41 atoms): 1,108 to 1,444 s each on 32 vCPUs (AMD EPYC).", "vibrations by B3LYP-D4 in C-PCM water, in PySCF, 17 runs (26 to 41 atoms): 543 to 2,086 s each on 32 vCPUs (AMD EPYC, Intel Xeon).", "def2-TZVPD single points in PySCF, in four functionals in SMD water, and in ωB97M-V also in C-PCM and a vacuum, 6 runs (41 atoms): 997 to 1,582 s each on 16 vCPUs (AMD EPYC, Intel Xeon).", "search by a learned potential (OrbMol-v2) plus a model of solvation, 3 runs (15 to 27 atoms): 37 to 381 s each on 16 vCPUs (AMD EPYC).", "relaxation of the lowest candidates by B3LYP-D4 in C-PCM water, in PySCF, 2 runs (26 to 27 atoms): 52 to 78 s each on 16 vCPUs (AMD EPYC).", "relaxation of the lowest candidates by B3LYP-D4 in C-PCM water, in PySCF, 3 runs (3 to 15 atoms): 17 to 128 s each on 4 vCPUs (AMD EPYC).", "vibrations by B3LYP-D4 in C-PCM water, in PySCF, 3 runs (3 to 15 atoms): 7 to 336 s each on 4 vCPUs (AMD EPYC).", "search by a learned potential (OrbMol-v2) plus a model of solvation, 2 runs (3 to 4 atoms): 10 to 60 s each on 4 vCPUs (AMD EPYC).", "def2-TZVPD single points in PySCF, in four functionals in SMD water, and in ωB97M-V also in C-PCM and a vacuum, 4 runs (3 to 26 atoms): 18 to 874 s each on 4 vCPUs (AMD EPYC).", "def2-TZVPD single points in PySCF, in four functionals in SMD water, and in ωB97M-V also in C-PCM and a vacuum (27 atoms): 598 s on 8 vCPUs (AMD EPYC)."]}